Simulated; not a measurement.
{"step": "the O vacancy + H₂ → 2 H on its cations", "site": "a vacancy of O", "place": "1.8 Å into the amorphous La₂O₃ from interface 1, amorphous La₂O₃ under amorphous SiO₂", "stack": "amorphous La₂O₃ on amorphous SiO₂", "series": ["the reactions of one O vacancy (at O45, a vacancy of O) in a stack of amorphous La₂O₃ on amorphous SiO₂, by the reagent", "the step the O vacancy + H₂ → 2 H on its cations, at the O vacancy of amorphous La₂O₃ in a stack of amorphous La₂O₃ on amorphous SiO₂, by its depth at interface 1, amorphous La₂O₃ under amorphous SiO₂"], "model": "The clean cell has 195 atoms and is 11.0 × 11.0 Å in the plane. It repeats 13 Å of amorphous La₂O₃ and 13 Å of amorphous SiO₂, with no vacuum. The periodic stack has 13 Å of amorphous La₂O₃ and 13 Å of amorphous SiO₂, with two abrupt interfaces and no hydrogen. Both glasses were melted and quenched together, with walls to keep their cations from mixing, on the learned potential NEP89, and then annealed on the learned potential PET-MAD, while a restraint kept the layers from polarising along the normal. This one was chosen from 8 that r²SCAN relaxed, by their energies, gaps, built-in fields and odd coordinations. r²SCAN aged it by keeping whichever of 280 local disturbances lowered it, and relaxed its atoms and its period at a fixed area. It is one model of many possible local structures.", "method": "Plane-wave PAW DFT in our DFT code, with waves that fade out about a cutoff of 510 eV and end at 561, the one k-point (¼, ¼, ¼) and 0.01 eV of Gaussian smearing. A model of springs sketched routes for this step, with its possible partners and the sides from which they meet. PET-MAD and another learned potential followed those, and proposed 3 routes. The meta-GGA r²SCAN took a single point at each one's top, and relaxed the ends of each, with all atoms free in a fixed lattice. It ran a climbing-image nudged elastic band of five inner images on 3 of them, and the one with about the lowest top is given, with a preference for the named bonds and for low ends. The screened hybrid HSE06 then relaxed that route's ends and band again. The values in the double range-separated hybrid HISS are single points on HSE06's structures. The values in r²SCAN+rVV10 and the GGA RPBE are single points on r²SCAN's structures. The periodic images of each stage's fitted dipole are removed by this study's own model of layered dielectrics. Every functional's start, top and end were solved with a search for lower electronic states. This is one step at one site of one model, and another mechanism can be lower. The energies have no vibrations, tunnelling or temperature.", "known_errors": "Against 10 measured activation energies of H₂'s reaction with dangling bonds and of the H's loss, with zero-point terms, HSE06 was 0.35 eV off on average (16% of their size). That missed our marks, but beat predicting no change between like cases. The others' mean misses were: HISS 0.36 eV (17%), r²SCAN 0.39 eV (18%). At the Si and Ge of a channel, its barriers counted from H₂ in the gas were on average 0.33 eV too low (21%), and its energies to free an H atom 0.48 eV too high (18%). Some of the measured barriers count from H₂ dissolved in the oxide, which could move that first error by 0.1 eV (6%) either way. Those are all in Si, SiGe, SiC or SiO₂, and no other material's, passivant's or step's energy was checked. In 162 cases drawn at random, a wider search from another seed found a top over 0.1 eV lower in r²SCAN for 11, by up to 1.05 eV (65% of its barrier). In 124 cases, VASP's r²SCAN barrier on the same structures differed by 0.01 eV on average (0.9%). A site alone was relaxed once from the clean stack's structure, with no search for lower forms. ", "notes": ["In HSE06 O126 has left its own site at the start, and lies 0.2 Å from the vacancy's. So the vacancy has moved, and the energies that use the start include that move.", "In HSE06 and r²SCAN the top is that of the reactants' approach, and H196–H197 breaks between later images, so no rates are given.", "In r²SCAN another route's end, with the products placed otherwise, lies 0.18 eV under this one's, so the barrier from there is that much higher.", "The two paths differ in whether La17–O142 changes, so some of the functionals' spread may come from that.", "In HSE06, HISS, r²SCAN, r²SCAN+rVV10 and RPBE the top is lower with more unpaired spins than the path had, and has that state's energy, without a relaxation of its own.", "In r²SCAN, r²SCAN+rVV10 and RPBE the start is lower with more unpaired spins than the path had, and has that state's energy, without a relaxation of its own."], "conventions": "The reaction energy is the end's less the start's. Each is this route's own local minimum, with the reactants or the products side by side, and their lowest form can lie well under it. Atoms keep their numbers in the clean stack, but for added ones and the site's own H, which follow those, and z runs across the layers. Each near atom is given in one periodic image, so a bond may cross the cell's edge. An IAO charge is an atom's charge in our DFT code's intrinsic atomic orbitals.", "bonds_in_HSE06": {"broken": ["La17–O142", "La24–O62", "La24–O126", "La34–O64", "La36–O126", "H196–H197"], "formed": ["La1–O126", "La1–H197", "La7–O166", "La17–O89", "La20–O126", "La24–H196", "La25–O64", "La31–H196", "La34–H197"]}, "barrier_eV": {"HSE06": 0.25, "HISS": 0.22, "r²SCAN": 0.21, "r²SCAN+rVV10": 0.19, "RPBE": 0.26}, "reverse_barrier_eV": {"HSE06": 2.7, "HISS": 2.8, "r²SCAN": 2.47, "r²SCAN+rVV10": 2.4, "RPBE": 2.41}, "reaction_energy_eV": {"HSE06": -2.45, "HISS": -2.58, "r²SCAN": -2.26, "r²SCAN+rVV10": -2.21, "RPBE": -2.15}, "eV over the neutral site alone and H₂ in the gas": {"start": {"HSE06": 0.31, "HISS": 0.26, "r²SCAN": 0.03, "r²SCAN+rVV10": -0.11, "RPBE": 0.48}, "top": {"HSE06": 0.56, "HISS": 0.47, "r²SCAN": 0.24, "r²SCAN+rVV10": 0.08, "RPBE": 0.73}, "end": {"HSE06": -2.14, "HISS": -2.33, "r²SCAN": -2.23, "r²SCAN+rVV10": -2.32, "RPBE": -1.68}}, "agreement_of_the_functionals": {"spread_of_the_barrier": "0.07 eV, or 28% of HSE06's barrier", "all_give_the_reaction_energy_one_sign": true}, "paths": {"HSE06": {"note": "These energies are of the electronic state that the band followed. With the atoms unmoved, the search for lower states lowered the top by 0.21 eV. Only the start, top and end were searched at first.", "distance_along_it_angstrom": [0.0, 3.02, 5.65, 8.86, 11.61, 14.99, 18.34], "uncorrected_energy_eV": [0.0, 0.47, 0.37, 0.1, -0.02, -2.37, -2.45], "lengths_angstrom": {"La1–O126": [3.73, 2.85, 2.34, 2.3, 2.26, 2.31, 2.35], "La1–H197": [3.15, 4.19, 4.07, 3.68, 2.71, 2.34, 2.34], "La7–O166": [3.37, 3.31, 2.96, 3.06, 2.94, 2.94, 2.97], "La17–O89": [4.16, 4.22, 4.26, 3.94, 4.02, 4.0, 2.53], "La17–O142": [2.5, 2.52, 2.54, 2.56, 2.57, 2.49, 3.31], "La20–O126": [5.1, 4.85, 4.59, 3.65, 3.07, 2.69, 2.49], "La24–O62": [3.0, 2.85, 3.18, 3.09, 2.72, 3.09, 3.47], "La24–O126": [2.41, 3.3, 4.14, 4.71, 4.92, 5.15, 5.13], "La24–H196": [4.2, 3.07, 2.58, 2.78, 2.71, 2.4, 2.39], "La25–O64": [4.08, 3.87, 2.71, 2.6, 2.56, 2.57, 2.66], "La31–H196": [4.8, 5.0, 4.7, 4.1, 3.73, 2.67, 2.71], "La34–O64": [2.83, 2.86, 3.91, 4.13, 4.27, 4.04, 3.95], "La34–H197": [3.33, 2.74, 2.57, 2.75, 2.56, 2.44, 2.38], "La36–O126": [2.32, 2.45, 2.59, 3.97, 4.31, 4.24, 4.24], "La36–H196": [2.56, 2.7, 2.67, 2.79, 2.47, 2.52, 2.41], "H196–H197": [0.75, 0.75, 0.76, 0.76, 0.99, 2.28, 2.28]}}, "r²SCAN": {"note": "These energies are of the electronic state that the band followed. With the atoms unmoved, the search for lower states lowered the start by 0.12 eV and the top by 0.25 eV. Only the start, top and end were searched at first.", "distance_along_it_angstrom": [0.0, 2.93, 5.57, 8.95, 11.61, 14.79, 18.12], "uncorrected_energy_eV": [0.0, 0.34, 0.21, 0.02, -0.33, -2.35, -2.37], "lengths_angstrom": {"La1–O126": [3.69, 2.83, 2.36, 2.32, 2.29, 2.33, 2.36], "La1–H197": [3.18, 4.23, 4.14, 3.7, 2.7, 2.34, 2.34], "La7–O166": [3.35, 3.28, 2.93, 3.02, 2.89, 2.91, 2.94], "La17–O89": [4.33, 4.35, 4.34, 3.95, 4.04, 4.0, 2.6], "La20–O126": [5.15, 4.85, 4.63, 3.55, 3.01, 2.71, 2.53], "La24–O62": [2.85, 2.79, 3.08, 3.01, 2.75, 2.96, 3.37], "La24–O126": [2.44, 3.3, 4.12, 4.75, 4.98, 5.16, 5.12], "La24–H196": [4.2, 3.02, 2.6, 2.78, 2.62, 2.4, 2.39], "La25–O64": [4.02, 3.86, 2.72, 2.61, 2.56, 2.58, 2.66], "La31–H196": [4.84, 5.04, 4.81, 4.1, 3.7, 2.68, 2.68], "La34–O64": [2.81, 2.8, 3.86, 4.06, 4.18, 4.0, 3.88], "La34–H197": [3.34, 2.73, 2.59, 2.73, 2.51, 2.43, 2.38], "La36–O126": [2.34, 2.42, 2.53, 3.99, 4.32, 4.25, 4.24], "La36–H196": [2.57, 2.72, 2.67, 2.77, 2.46, 2.52, 2.44], "H196–H197": [0.75, 0.75, 0.76, 0.76, 1.07, 2.29, 2.3]}}}, "hydrogen's_vibrations_in_r²SCAN": {"moving_atoms_with_all_others_held": ["H196", "H197"], "harmonic_modes_per_cm": {"start": [413, 466, 611, 760, 900, 4257], "top": [258, 435, 563, 695, 935, 4177], "end": [691, 735, 795, 989, 1104, 1164], "H₂ in the gas": [4437]}, "note": "The top's unstable mode needs atoms that are held here, so it isn't among these, and the top's zero-point term keeps a mode too many.", "zero_point_energy_to_add_eV": {"barrier": {"H": -0.021, "D": -0.015}, "top_over_H₂_in_the_gas": {"H": 0.16, "D": 0.12}, "reverse_barrier": {"H": 0.098, "D": 0.07}, "reaction_energy": {"H": -0.12, "D": -0.085}}}, "electrons_in_HSE06": {"gap of amorphous La₂O₃, eV": 4.72, "start": {"iao_charges": {"H196": 0.0, "H197": 0.07, "La36": 1.16, "La24": 1.2, "La34": 1.07, "La31": 1.09}, "localised orbitals over the valence edge of amorphous La₂O₃": [{"eV": 4.0, "spin": "up", "filling": 1.0, "largest_shares": {"La1": 0.24, "La20": 0.14, "La31": 0.12, "La34": 0.08}}, {"eV": 4.04, "spin": "down", "filling": 1.0, "largest_shares": {"La1": 0.25, "La20": 0.12, "La31": 0.11, "O88": 0.07}}]}, "top": {"iao_charges": {"H196": 0.0, "H197": 0.05, "La36": 1.17, "La24": 1.15, "La34": 1.15, "La31": 1.08}, "hirshfeld_spins": {"La31": -0.17, "La1": -0.17, "La7": 0.15, "La28": 0.1}, "localised orbitals over the valence edge of amorphous La₂O₃": [{"eV": 3.53, "spin": "up", "filling": 1.0, "largest_shares": {"La28": 0.12, "La7": 0.12, "La12": 0.12, "O70": 0.07}}, {"eV": 3.55, "spin": "down", "filling": 1.0, "largest_shares": {"La1": 0.25, "La31": 0.17, "O88": 0.1, "La12": 0.08}}]}, "end": {"iao_charges": {"H196": -0.29, "H197": -0.27, "La36": 1.11, "La24": 1.12, "La34": 1.08, "La31": 1.15}, "localised orbitals over the valence edge of amorphous La₂O₃": [{"eV": 0.5, "spin": "both", "filling": 1.0, "largest_shares": {"H197": 0.41, "H196": 0.19}}]}}, "ends_in_HSE06": {"start": [{"atom": "H196", "bonds_angstrom": {"H197": 0.75}}, {"atom": "H197", "bonds_angstrom": {"H196": 0.75, "La36": 2.518}, "bond_angles_degrees": [84.3]}, {"atom": "La36", "bonds_angstrom": {"O126": 2.322, "O151": 2.41, "O157": 2.445, "O70": 2.464, "H197": 2.518, "O181": 2.579, "O54": 2.64, "O60": 2.823}}, {"atom": "La24", "bonds_angstrom": {"O48": 2.35, "O131": 2.365, "O126": 2.411, "O142": 2.452, "O187": 2.673, "O181": 2.981, "O62": 2.998}}, {"atom": "La34", "bonds_angstrom": {"O89": 2.23, "O190": 2.364, "O63": 2.58, "O62": 2.609, "O126": 2.679, "O64": 2.832}}, {"atom": "La31", "bonds_angstrom": {"O142": 2.38, "O85": 2.444, "O70": 2.45, "O126": 2.615, "O158": 2.69}}], "end": [{"atom": "H196", "bonds_angstrom": {"La24": 2.388, "La36": 2.414, "La34": 2.689, "La31": 2.713}, "bond_angles_degrees": [100.5, 102.7, 106.5, 109.1, 116.0, 119.6]}, {"atom": "H197", "bonds_angstrom": {"La1": 2.341, "La36": 2.365, "La34": 2.378}, "bond_angles_degrees": [96.5, 109.1, 131.8]}, {"atom": "La36", "bonds_angstrom": {"O151": 2.337, "O157": 2.359, "H197": 2.365, "H196": 2.414, "O70": 2.446, "O181": 2.586, "O60": 2.701, "O54": 2.879}}, {"atom": "La24", "bonds_angstrom": {"O48": 2.282, "O131": 2.295, "O142": 2.334, "H196": 2.388, "O187": 2.707, "O181": 2.808}}, {"atom": "La34", "bonds_angstrom": {"O190": 2.306, "O89": 2.375, "H197": 2.378, "O63": 2.476, "O62": 2.496, "O126": 2.608, "H196": 2.689}}, {"atom": "La31", "bonds_angstrom": {"O142": 2.321, "O70": 2.407, "O85": 2.444, "O126": 2.521, "O158": 2.571, "H196": 2.713}}]}, "near_atoms_in_HSE06_angstrom": {"start": {"H197": [1.4, 0.73, 1.2], "H196": [0.76, 0.68, 0.82], "O126": [0.75, -0.48, -1.41], "O63": [-0.96, 2.12, 0.76], "La36": [1.81, -1.6, 0.32], "La34": [0.16, 2.13, -1.56], "O181": [-0.51, -2.62, 0.75], "La24": [-1.24, -1.72, -1.99], "O62": [-2.22, 1.11, -1.84], "O187": [-2.75, -1.38, 0.19], "Si106": [-1.87, -2.02, 1.39], "O46": [-0.08, 1.3, 3.11], "Si102": [-0.44, 2.6, 2.19], "Si124": [-0.26, -0.27, 3.37], "O60": [1.06, -1.24, 3.02], "O157": [3.29, -0.07, 1.53], "O64": [2.38, 2.83, 0.06], "O38": [0.91, 3.52, 2.14], "O70": [3.63, -1.05, -1.25], "O142": [0.48, -2.37, -3.61], "La1": [3.96, 1.22, -0.59], "O54": [1.71, -3.91, -0.94], "La31": [2.4, -0.98, -3.37], "O89": [0.5, 2.11, -3.76], "O48": [-1.3, -4.05, -1.74], "O190": [0.07, 4.49, -1.57], "O151": [3.51, -3.25, 0.75], "O131": [-2.51, -2.5, -3.83], "Si94": [2.91, -4.53, -0.03], "La17": [0.73, -4.79, -3.08], "La7": [-5.46, -2.3, -0.29], "O158": [2.83, 0.52, -5.55], "O85": [3.81, -2.72, -4.36], "La20": [2.44, 2.92, -4.81], "O166": [4.08, -5.29, -0.84], "La25": [-4.91, 4.51, -0.15]}, "top, those over 0.1 Å from the start": {"H197": [0.0, 0.0, 0.0], "H196": [-0.43, -0.22, 0.58], "O126": [1.39, 0.11, -1.38], "O63": [-1.0, 2.15, 0.64], "La34": [0.17, 2.23, -1.57], "La24": [-1.33, -1.64, -1.99], "O62": [-2.08, 1.11, -1.94], "O46": [-0.01, 1.25, 2.91], "Si102": [-0.4, 2.58, 2.06], "O64": [2.55, 2.87, -0.13], "O38": [0.96, 3.45, 1.94], "O70": [3.67, -1.29, -1.21], "O142": [0.47, -2.19, -3.41], "La1": [4.0, 1.04, -0.68], "La31": [2.5, -0.94, -3.42], "O89": [0.68, 2.17, -3.78], "O48": [-1.33, -3.95, -1.68], "O190": [0.11, 4.61, -1.55], "O131": [-2.5, -2.36, -3.78], "La17": [0.71, -4.67, -3.02], "La7": [-5.36, -2.31, -0.38], "La20": [2.44, 3.12, -5.03], "O166": [4.09, -5.19, -0.89]}, "end, those over 0.1 Å from the start": {"H197": [1.53, 0.9, -0.15], "H196": [0.51, -0.59, -1.54], "O126": [2.39, 1.4, -2.72], "O63": [-0.96, 1.92, 0.57], "La36": [1.72, -1.39, 0.39], "La34": [0.11, 2.06, -1.66], "O181": [-0.55, -2.6, 0.66], "La24": [-1.3, -2.08, -2.0], "O62": [-2.23, 1.26, -2.04], "O46": [0.02, 1.28, 2.91], "Si102": [-0.29, 2.52, 1.89], "O64": [3.4, 3.36, 0.09], "O38": [1.14, 3.28, 1.66], "O70": [3.43, -1.09, -1.33], "O142": [0.36, -2.18, -3.63], "La1": [3.76, 1.2, -0.82], "O54": [1.55, -3.93, -0.96], "La31": [2.36, -1.0, -3.48], "O89": [0.28, 3.17, -3.75], "O48": [-1.29, -4.35, -1.79], "O190": [0.29, 4.3, -1.14], "O151": [3.31, -3.06, 0.8], "O131": [-2.56, -2.67, -3.82], "Si94": [2.8, -4.36, -0.01], "La17": [0.6, -5.42, -3.03], "La7": [-5.59, -2.34, -0.27], "O85": [3.81, -2.7, -4.46], "O166": [4.07, -4.94, -0.82], "La25": [-5.16, 4.42, -0.17]}}, "other_routes_in_r²SCAN": ["Its top lies 0.22 eV over the given one's.", "Its top lies 0.19 eV over the given one's."], "run_times": ["r²SCAN relaxation in our DFT code (195 atoms): 94 s on 16 vCPUs (AMD EPYC).", "r²SCAN single point with a search for lower states in our DFT code, 6 runs (194 to 196 atoms): 114 to 1,477 s each on 16 vCPUs (AMD EPYC, Intel Xeon).", "sketches of the reaction's routes from a model of springs: 5 s on 2 vCPUs (Intel Xeon).", "searches for saddles and their ends with a learned potential, and not DFT (196 atoms): 12 s on one shared H100.", "search of the reaction's routes with the learned potential PET-MAD (196 atoms): 723 s on 16 vCPUs (Intel Xeon).", "r²SCAN single point in our DFT code, 3 runs (196 atoms): 39 to 46 s each on 16 vCPUs (AMD EPYC).", "r²SCAN relaxation of a reaction's end in our DFT code, 9 runs (194 to 196 atoms): 167 to 1,334 s each on 16 vCPUs (AMD EPYC, Intel Xeon).", "r²SCAN elastic band in our DFT code, 4 runs (196 atoms): 1,225 to 6,727 s each on 16 vCPUs (Intel Xeon, Intel Xeon 6975P-C).", "HSE06 relaxation in our DFT code (195 atoms): 438 s on 16 vCPUs (AMD EPYC).", "HSE06 single point with a search for lower states in our DFT code (195 atoms): 28 s on one H200.", "HSE06 relaxation of a reaction's end in our DFT code, 2 runs (196 atoms): 843 to 1,231 s each on 16 vCPUs (Intel Xeon).", "HSE06 elastic band in our DFT code (196 atoms): 8,228 s on 32 vCPUs (Intel Xeon).", "HSE06 single point with a search for lower states in our DFT code, 5 runs (194 to 196 atoms): 32 to 108 s each on one H100.", "HSE06 relaxation of a reaction's end in our DFT code (194 atoms): 19 s on one H100.", "HISS single point with a search for lower states in our DFT code, 5 runs (194 to 196 atoms): 46 to 130 s each on one H100.", "HISS single point with a search for lower states in our DFT code (195 atoms): 43 s on one H200.", "RPBE single point with a search for lower states in our DFT code, 6 runs (194 to 196 atoms): 129 to 1,623 s each on 16 vCPUs (AMD EPYC, AMD EPYC 9755, Intel Xeon, Intel Xeon 6975P-C).", "r²SCAN+rVV10 single point with a search for lower states in our DFT code, 6 runs (194 to 196 atoms): 144 to 952 s each on 16 vCPUs (AMD EPYC, AMD EPYC 9755, Intel Xeon).", "r²SCAN displacements of hydrogen in our DFT code, 3 runs (196 atoms): 312 to 423 s each on 16 vCPUs (AMD EPYC, Intel Xeon)."]}